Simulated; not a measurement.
{"formula": "LiPdGaF6", "space_group": "P-31c", "property": "dielectric response", "method": {"name": "r²SCAN finite displacements for the vibrations and the Born charges, by forces and Berry phases, and HSE06 perturbation theory for the electronic permittivity, at 0 K, in its magnetic order", "program": "dft", "known_error": "In our tests of this method on magnetic insulators in which HSE06 gave a value, most of them with a U, the electronic permittivity was typically 5% from the measured one (12 crystals, whose mean errors reached 10%), and the static one typically 7% (15, many measured at room temperature, whose mean errors reached 21%), but no tested crystal had a moment on a 4d or 5d metal."}, "notes": ["Perturbation theory here doesn't take r²SCAN with spin, so the electronic permittivity is HSE06's, on the same structure.", "The indices and the reflectance, at normal incidence, hold well below the gap and above the vibrations, and the polarisability is by Clausius and Mossotti's relation. A single permittivity is a mean over directions, and the single index and the reflectance follow from the mean electronic permittivity. The principal indices are listed lowest first, and the birefringence is their spread.", "Tensors have x along a and y in the plane of a and b, and a Born tensor is that of the atom at its site's listed position, with a row for each direction of the field.", "The listed frequencies are harmonic, at Γ and transverse, with each degenerate set given once. Stability away from Γ wasn't calculated.", "The remaining notes are on the crystal's structure and ground state.", "r²SCAN can choose the wrong magnetic order, or give one to a crystal that really has none."], "caution": "The crystal's structure or ground state is in some doubt; see the notes after the results.", "structure": {"cell": {"a": 5.056, "c": 9.228}, "sites": [["Li", "2c", "1/3", "2/3", 0.25], ["Pd", "2b", 0, 0, 0], ["Ga", "2d", "2/3", "1/3", 0.25], ["F", "12i", 0.0149, 0.3622, 0.6364]], "relaxed_in": "r²SCAN", "starting_structure": "a calculated one from the Materials Project"}, "values": {"static_permittivity": 6.05, "electronic_permittivity": 2.46, "ionic_permittivity": 3.59, "refractive_index": 1.57, "principal_refractive_indices": [1.567, 1.567, 1.575], "birefringence": 0.009, "reflectance_below_the_gap": 0.049, "electronic_polarisability_Å3_per_formula_unit": 8.0, "static_permittivity_tensor": [[5.82, 0, 0], [0, 5.82, 0], [0, 0, 6.51]], "electronic_permittivity_tensor": [[2.46, 0, 0], [0, 2.46, 0], [0, 0, 2.48]], "born_charges_e": [{"site": "Li", "mean": 1.12, "tensor": [[1.16, 0, 0], [0, 1.16, 0], [0, 0, 1.05]]}, {"site": "Pd", "mean": 2.38, "tensor": [[2.36, -0.12, 0], [0.12, 2.36, 0], [0, 0, 2.43]]}, {"site": "Ga", "mean": 3.26, "tensor": [[3.22, 0, 0], [0, 3.22, 0], [0, 0, 3.33]]}, {"site": "F", "mean": -1.13, "tensor": [[-0.87, 0.08, 0.13], [-0.01, -1.37, -0.56], [0.06, -0.55, -1.14]]}], "infrared_active_frequencies_cm-1": [114, 137, 171, 180, 201, 234, 288, 290, 334, 354, 390, 412, 471, 499], "permittivity_that_each_adds": [0.04, 0.37, 0.09, 0.13, 0.07, 0.08, 0.25, 0.73, 0.31, 0.27, 0.13, 0.53, 0.34, 0.25], "other_optical_frequencies_cm-1": [107, 121, 158, 171, 195, 226, 249, 271, 281, 284, 342, 348, 367, 368, 386, 417, 499, 558, 560, 579], "highest_polar_longitudinal_frequency_cm-1": 594}, "ground_state": {"method": "r²SCAN", "program": "dft", "energy_above_hull_meV_per_atom": 0, "magnetic_order": "antiferromagnetic"}, "notes_on_the_results": {"notes": ["Of the 3.59 that the ions add to the mean permittivity, 0.73 comes from the vibration at 290 cm⁻¹ (kinetic energy 85% F and 11% Pd), 0.53 from that at 412 cm⁻¹ (84% Li and 14% F) and 0.37 from that at 137 cm⁻¹ (59% F and 37% Pd). The polar vibrations' mean frequency, weighted by what each adds and taken over inverse squares, is 258 cm⁻¹. That leaves out those under 137 cm⁻¹, which together add only 0.04.", "The lowest optical vibration's kinetic energy is 59% F and 38% Ga, and the highest one's 66% F, 23% Ga and 11% Li.", "The structure's symmetry forbids piezoelectricity.", "For comparison, the crystal was relaxed again and calculated wholly in PBEsol, with a U of 3.5 eV on Pd. Its volume there is 0.4% larger. Its gap on the k-mesh is then 2.90 eV. That gives a mean electronic permittivity of 2.83 and a static one of 6.67, with the lowest vibration at 105 cm⁻¹. That relaxation, and any run in PBEsol with phonons or Berry phases, count in this record's times, but not in its values.", "The remaining notes are on the crystal's structure and ground state.", "Without a U, the gap in r²SCAN of a compound with moments on an open d shell can be several times too narrow."]}, "run_times": {"this_property": ["r²SCAN finite-difference Γ-point phonons with their ground state (18 atoms, 75 k-points, spin-polarised): 2.8 min on 16 vCPUs (AMD EPYC).", "r²SCAN single point with Berry-phase polarisation, 10 runs (18 atoms, 144 k-points, spin-polarised): 9 to 29 s each on 16 vCPUs (AMD EPYC), summing to 3.5 min.", "HSE06 single point (18 atoms, 32 k-points, spin-polarised): 25 s on 16 vCPUs (AMD EPYC).", "HSE06 DFPT permittivity and Born charges with their ground state (18 atoms, 32 k-points, further k-points of its own for the field's response, spin-polarised): 5.1 min on 32 vCPUs (Intel Xeon).", "PBEsol+U single point (18 atoms, 48 k-points, spin-polarised): 11 s on 4 vCPUs (AMD EPYC).", "PBEsol+U single point (18 atoms, 256 k-points, spin-polarised): 11 s on 16 vCPUs (AMD EPYC).", "PBEsol+U relaxation (18 atoms, 48 k-points, spin-polarised, 5 steps): 10 s on 16 vCPUs (AMD EPYC).", "PBEsol+U single point with band energies, 2 runs (18 atoms, 256 k-points, spin-polarised): 17 s (bands at 73 k-points) and 17 s (bands at 67 k-points) on 16 vCPUs (AMD EPYC).", "PBEsol+U DFPT Γ-point phonons, permittivity and Born charges with their ground state (18 atoms, 75 k-points, further k-points of its own for the field's response, spin-polarised): 50 s on 16 vCPUs (AMD EPYC).", "Together these used 5.0 vCPU-hours."]}}